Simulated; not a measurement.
{"formula": "PdAgZn14", "space_group": "P4/mmm", "property": "Bader charges", "method": {"name": "r²SCAN, with Bader's analysis of the density", "program": "our DFT code", "known_error": "In our tests on over 100 crystals, our DFT code's and VASP's mean charges of an element differed by 0.01 e in the median, and by about 0.3 e at most, in perchlorates, where our DFT code's match a calculation with all the electrons."}, "notes": ["Sites are numbered by element in the order of the structure's list, and are given only where an element's atoms differ by 0.05 e or more.", "A Bader charge is not an oxidation state: in a salt it's usually smaller, and in an alloy it also counts how the atoms share the space.", "Our own script averages the atoms' charges, and gives any maximum of the density on a bond between two like atoms of a non-metal or metalloid to those atoms.", "Electrons between the atoms, as in an electride, count as an atom's unless the density has a maximum there."], "values": {"mean_charges_e": {"Pd": -0.62, "Ag": -0.34, "Zn": 0.07}, "charges_of_unlike_sites_e": {"Zn1": -0.02, "Zn2": 0.01, "Zn3": -0.04, "Zn4": 0.22, "Zn5": 0.08}, "mean_basin_volumes_Å3": {"Pd": 18.0, "Ag": 17.5, "Zn": 13.7}}, "structure": {"cell": {"a": 5.436, "c": 7.675}, "sites": [["Pd", "1a", 0, 0, 0], ["Ag", "1c", 0.5, 0.5, 0], ["Zn", "1b", 0, 0, 0.5], ["Zn", "1d", 0.5, 0.5, 0.5], ["Zn", "2e", 0, 0.5, 0.5], ["Zn", "2f", 0, 0.5, 0], ["Zn", "8r", 0.2472, 0.2472, 0.2559]], "relaxed_in": "r²SCAN", "starting_structure": "a calculated one from the Alexandria database"}, "ground_state": {"method": "r²SCAN", "program": "our DFT code", "energy_above_hull_meV_per_atom": 46, "magnetic_order": "none"}, "run_times": {"this_property": ["Our DFT code, r²SCAN single point with Bader charges (16 atoms, 864 k-points): 18 s on 16 vCPUs (AMD EPYC)."]}}